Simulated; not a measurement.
{"formula": "CdP4O11", "space_group": "P-1", "property": "refractive index and optical absorption", "method": {"name": "r²SCAN by independent particles, moved to HSE06's gap, without excitons, local fields, phonons or spin–orbit coupling", "program": "dft", "known_error": "In our tests on 54 crystals with direct gaps over 1.2 eV, it missed the refractive index measured below the gap by 3% on average, while Abbe numbers were about a quarter too high, and absorption near the edge was often only half the measured."}, "notes": ["The onsets share the error of HSE06's gap. In our tests on 19 crystals other than halides to which it gave over 6 eV, HSE06 missed the measured gap, mostly an edge of absorption, by 0.65 eV on average, and was usually too narrow.", "The remaining notes are on the crystal's structure and ground state.", "The gap in r²SCAN is typically 20 to 30% too narrow, by our tests."], "structure": {"cell": {"a": 9.431, "b": 9.468, "c": 10.926, "alpha": 108.8, "beta": 108.9, "gamma": 90.18}, "sites": [["Cd", "2i", 0.226, 0.2631, 0.4866], ["Cd", "2i", 0.2603, 0.7583, 0.0207], ["P", "2i", 0.085, 0.4373, 0.7466], ["P", "2i", 0.1039, 0.2334, 0.9107], ["P", "2i", 0.1086, 0.9141, 0.7717], ["P", "2i", 0.231, 0.5844, 0.3935], ["P", "2i", 0.2548, 0.9139, 0.5624], ["P", "2i", 0.421, 0.0905, 0.277], ["P", "2i", 0.4278, 0.2434, 0.0793], ["P", "2i", 0.4412, 0.566, 0.2378], ["O", "2i", 0.027, 0.7558, 0.0454], ["O", "2i", 0.0436, 0.1686, 0.2813], ["O", "2i", 0.0741, 0.3255, 0.6123], ["O", "2i", 0.0894, 0.5452, 0.2579], ["O", "2i", 0.0995, 0.0909, 0.7861], ["O", "2i", 0.1432, 0.3644, 0.8667], ["O", "2i", 0.1729, 0.5869, 0.8047], ["O", "2i", 0.1788, 0.8609, 0.6494], ["O", "2i", 0.1846, 0.0249, 0.5032], ["O", "2i", 0.222, 0.5162, 0.4937], ["O", "2i", 0.2238, 0.9156, 0.9017], ["O", "2i", 0.25, 0.2413, 0.0378], ["O", "2i", 0.2591, 0.7625, 0.448], ["O", "2i", 0.3057, 0.9585, 0.2108], ["O", "2i", 0.3211, 0.585, 0.1197], ["O", "2i", 0.3648, 0.5376, 0.3426], ["O", "2i", 0.4, 0.23, 0.3775], ["O", "2i", 0.4221, 0.3252, 0.6834], ["O", "2i", 0.4232, 0.9698, 0.6542], ["O", "2i", 0.4673, 0.132, 0.1601], ["O", "2i", 0.4836, 0.2095, 0.964], ["O", "2i", 0.4944, 0.4009, 0.1916]], "relaxed_in": "r²SCAN", "starting_structure": "a calculated one from the Materials Project"}, "values": {"refractive_index_at_long_wavelengths": 1.58, "electronic_permittivity": 2.49, "refractive_index_at_589_nm": 1.59, "refractive_index_at_589_nm_by_polarisation": {"at 45° from b": 1.58, "at 9° from c": 1.59, "at 54° from a": 1.6}, "birefringence_at_long_wavelengths": 0.019, "birefringence_at_589_nm": 0.02, "abbe_number": 77, "onset_of_direct_absorption_at_1_per_μm_eV": 7.24, "onset_above_band_gap_eV": 0.78, "onset_of_direct_absorption_at_10_per_μm_eV": 8.3, "direct_absorption_at_589_nm_per_μm": 0, "efficiency_of_an_ideal_solar_cell_0.5_μm_thick_by_direct_absorption_percent": 0.0}, "ground_state": {"method": "r²SCAN", "program": "dft", "energy_above_hull_meV_per_atom": 0, "magnetic_order": "none"}, "notes_on_the_results": {"notes": ["Every transition is moved up by 1.21 eV, which makes the least direct gap 6.47 eV, as in HSE06. That is also its band gap.", "The transition across r²SCAN's least direct gap, at Γ, is forbidden or nearly so: its Kane energy 2|p|²/m is under 0.01 eV. The first transition at that point whose mean Kane energy is 1 eV or more lies 1.88 eV higher.", "Direct absorption that is under 1 per μm, but can still matter in a thick piece, begins at the least direct gap of 6.47 eV.", "Some polarisation reaches 1 per μm at 7.05 eV, and at 7.57 eV all of them do, a spread of 0.52 eV. The first polarisation lies at 57° from a and the last at 30° from c, 86° apart.", "Up to 13 eV, the mean ε₂, smoothed by 0.1 eV, has a peak of 3.1 at 11.3 eV."]}, "run_times": {"this_property": ["HSE06 single point with band energies (64 atoms, 8 k-points, bands at 4 k-points): 33 s on 32 vCPUs (AMD EPYC).", "r²SCAN single point with independent-particle optics (64 atoms, 3×3×3 k-mesh, 399 bands, k·p interpolation between the k-points): 95 s on 16 vCPUs (AMD EPYC).", "r²SCAN single point with independent-particle optics (64 atoms, 3×3×3 k-mesh, 1 k-point for the optics, 118 empty bands): 47 s on 16 vCPUs (AMD EPYC).", "Together these used 55 vCPU-minutes."]}}